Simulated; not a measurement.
{"formula": "CaMo2O4", "space_group": "Fd-3m", "property": "surface energy and band edges", "of": {"face": "(1 0 0)", "terminations": ["2 O, with 2 Mo at 0.19 Å beneath it as cut", "Ca, with 2 O at 0.98 Å beneath it as cut"]}, "method": {"name": "r²SCAN+U (U = 2.7 eV on Mo) on a slab", "program": "dft"}, "notes": ["The cut breaks 9.8 Mo–O (2.15 Å) and 4.9 Ca–O (2.23 Å) bonds per nm², for the two new faces together.", "The slab's two sides differ, so its energy and stress are their means, and any pair of numbers is in the order of the terminations.", "With a U, the d or f electrons at a face may have several states, and no other was sought.", "The slab is bare and stoichiometric. A learned potential (PET-OMat) chose its cut.", "The remaining notes are on the crystal's structure and ground state.", "The gap in r²SCAN+U may be too narrow, but a U on Mo or W can also open a gap in a crystal that is really a metal.", "r²SCAN+U can choose the wrong magnetic order, or give one to a crystal that really has none."], "caution": "Some of these results are doubtful; see the notes after them.", "structure": {"origin_choice": 2, "cell": {"a": 9.142}, "sites": [["Ca", "8a", 0.125, 0.125, 0.125], ["Mo", "16d", 0.5, 0.5, 0.5], ["O", "32e", 0.2656, 0.2656, 0.2656]], "relaxed_in": "r²SCAN+U (U = 2.7 eV on Mo)", "starting_structure": "a calculated one from the Materials Project", "slab": {"atoms": 84, "thickness_A": 28.0, "surface_cell": {"a": 6.39, "b": 6.39, "gamma": 90.0}}}, "values": {"mean_surface_energy_J_per_m2": null, "ionisation_energy_eV": null, "electron_affinity_eV": null}, "ground_state": {"method": "r²SCAN+U", "program": "dft", "energy_above_hull_meV_per_atom": 34, "magnetic_order": "antiferromagnetic"}, "notes_on_the_results": {"notes": ["As cut, the slab has an electric field inside, from a polar cut or from charge that passes between its sides, and it wasn't relaxed. Another termination of this face needn't have one. Such a field tilts a slab's levels, and makes its energy depend on its thickness. So its figures are unreliable, and none is given as a value.", "The remaining notes are on the crystal's structure and ground state.", "The crystal lies 34 meV per atom above another structure of this formula, one from the Materials Project in space group Pnma.", "In its magnetic order, a distortion strains the crystal by up to 2.2% and shifts atoms by up to 0.06 Å, which is averaged out in the structure that is given.", "A U works against bonds between atoms of Mo or W, and favours moments in their place. In this crystal, atoms of Mo or W have moments, and their polyhedra share edges or faces. Not all such neighbours really bond. But if these do, their moments, their couplings and the gap may be false, and a form with shorter bonds may be more stable. An oxide may also seem much more stable than it is: of 36 with such moments, the U lowered the energy above the hull in 28, and by over 100 meV per atom in 11."], "on_the_method": {"known_error": "None applies, since it gives no value."}}, "run_times": {"this_property": ["The learned potential PET-OMat, first guess at the structure, which DFT may not use (28 atoms): 10 s on 4 vCPUs (Intel Xeon).", "The learned potential PET-OMat, screening and relaxations of candidate slabs, 5 runs: from 9 s (at most 96 atoms) to 5.3 min (at most 200 atoms, 2 faces) on 16 vCPUs, summing to 14 min.", "r²SCAN+U single point, 15 runs (spin-polarised): from 30 s (56 atoms, 4 k-points, cell with vacuum) to 7.7 min (168 atoms, 4 k-points, cell with vacuum) on 16 vCPUs (AMD EPYC), summing to 47 min.", "r²SCAN+U single point, 2 runs (28 atoms, spin-polarised): 42 s (48 k-points) and 63 s (40 k-points) on 4 vCPUs.", "r²SCAN+U single point, 5 runs (spin-polarised, cell with vacuum): from 6.0 min (84 atoms, 45 k-points) to 30 min (84 atoms, 81 k-points) on 32 vCPUs, summing to 75 min.", "r²SCAN+U single point (56 atoms, 45 k-points, spin-polarised, cell with vacuum): 14 s on one H100 GPU.", "r²SCAN+U relaxation in a fixed cell, 7 runs (spin-polarised, cell with vacuum): from 2.0 min (56 atoms, 9 k-points, 7 steps) to 23 min (112 atoms, 4 k-points, 21 steps) on 16 vCPUs (AMD EPYC), summing to 71 min.", "r²SCAN+U single point with band energies (84 atoms, 45 k-points, bands at 17 k-points, spin-polarised, cell with vacuum): 9.6 min on 32 vCPUs (AMD EPYC).", "r²SCAN+U single point with band energies, 2 runs (28 atoms, bands at 1 k-point, spin-polarised): 31 s (18 k-points) and 37 s (32 k-points) on 4 vCPUs (AMD EPYC).", "r²SCAN+U single point with band energies, 2 runs (spin-polarised, cell with vacuum): 6.0 min (84 atoms, 16 k-points, bands at 20 k-points) and 15 min (168 atoms, 4 k-points, bands at 14 k-points) on 16 vCPUs (AMD EPYC).", "HSE06 single point with band energies (28 atoms, 18 k-points, bands at 4 k-points, spin-polarised): 61 s on 16 vCPUs (AMD EPYC).", "PBEsol+U single point (28 atoms, 8 k-points, spin-polarised): 13 s on 4 vCPUs (Intel Xeon Platinum 8488C).", "HSE06 single point, 2 runs (spin-polarised): 77 s (28 atoms, 18 k-points) and 48 min (56 atoms, 4 k-points, cell with vacuum) on 16 vCPUs (AMD EPYC).", "HSE06 single point, 2 runs (spin-polarised, cell with vacuum): 84 min (56 atoms, 8 k-points) and 1.8 h (112 atoms, 2 k-points) on 32 vCPUs.", "Together these used 203 vCPU-hours and 14 s of an H100.", "These runs were for 6 cuts of its faces together."]}}